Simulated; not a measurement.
{"series": "Trapped holes in amorphous InGaZnO₄", "what_changes": "the rate at which its melt was cooled, of whose effect the cells' later ageing undoes a part", "about": "These values are gathered from the members' own records, and the series may have further members that aren't given here. A pair of members is compared in the methods that have both. The methods disagree on it if two put it in opposite orders, each by more than any stated margin, and it's otherwise too close to tell if one is within that margin. Signs are counted likewise. A percentage is null where the mean size is within the margin. Agreement between methods doesn't show that they're right.", "quantities": [{"quantity": "the mean over sites of the level (+2/0) from the conduction edge, in eV", "methods_and_checks": ["Plane-wave PAW DFT in our DFT code, in periodic amorphous cells of about 72 metal atoms that a learned potential quenched and r²SCAN relaxed. r²SCAN found the structures, and the hybrids are single points there. DD-PBE0 has 1/ε∞ of exact exchange, and HISS is a double range-separated hybrid. Each site is an O that was chosen for having the largest share of its cell's highest filled level in r²SCAN. \"HSE06, relaxed\" is no single point, but has each structure converged again in HSE06. At each charge DFT relaxed starting structures about the site. Where a first round of those gave a form of the wanted sort, with an even number of electrons, a learned potential proposed more. The lowest form of that sort was taken, which needn't be the lowest in the cell. Where hops were searched, it then settled, step by step, into any lower minimum that it reaches with its charge kept, either over less than 0.2 eV or, if that minimum is no hop away, by a way no higher than its lowest hop. The film wasn't annealed about it. No atom comes or goes, and charge 0 is the perfect film. At +2 two O are bonded, as a peroxide. The first starts lay within about 3.5 Å of the chosen O, and were followed wherever they relaxed to. At +1 one hole is trapped, within 4.2 Å of the chosen O, and may lie on other atoms. A single hole counts as trapped if two atoms have at least 0.45 of its spin in r²SCAN, by Hirshfeld's moments. r²SCAN tends to spread a hole, and to distort the film too little about it. It may find none where a hybrid would, and the hybrids' single points may bind one too weakly. That, or a missed form, would make the correlation energy U too low. So a hole was also relaxed in HSE06 directly, with the metals pushed back from one O near the defect, and the spin set there. It began from r²SCAN's lowest minimum, or from the form with no hole, and r²SCAN's starts may include its result. In \"HSE06, relaxed\", levels and comparisons between sites take the lower of the two forms, unless that hole went over 4.2 Å away. Where it's over 0.1 eV the lower, those comparisons leave out the other methods' values that involve this charge, as a film's means always do. They leave out those values in every method where HSE06's hole didn't stay at the defect, and r²SCAN's lies over 0.2 eV above one that spread or went elsewhere. A formation energy has the Fermi level at the same method's conduction edge and has Kumagai and Oba's correction for a charge's images. A level (q/q′) is the Fermi level at which those charges' lowest forms tie. Unless they say otherwise, levels are counted from the same method's conduction edge in the perfect cell, with its atoms at rest, so a positive one is in the band. The valence edge is that cell's highest filled level, and a level under it means that the holes would rather be in the band. Two charges' forms may lie at different places, and what is calculated from both then includes the energy of that move. A site that has no such form, as one that traps nothing, has no value. Two sites that lead to one form count once. The methods share their sites, so they can agree on a difference that is only the sites' scatter. At 30 sites of ten such defects in three compositions, r²SCAN's search was repeated with up to twice the starts and other random shakes. Of their 55 forms, 51 kept their energy within 0.05 eV. The other four differed by 0.3 to 0.5 eV (20 to 35% of r²SCAN's mean gap), two each way, so a search can miss a lower form. In cells four times as large, relaxed again in r²SCAN at the lower cutoff and with no new search, 55 formation energies moved by 0.13 eV, and 39 levels by 0.12 (root mean squares; both about 9% of that gap). Those of charged added O, of two holes and of two trapped electrons moved by up to 0.5. One lone hole spread further there. At the same structures, 16 r²SCAN levels differed in VASP by 0.04 eV, and 47 formation energies by 0.08 (root mean squares; 3 and 6% of that gap). From each method's conduction edge, 27 two-electron levels of added O, and of N, F or Cl in an O's place, lay on average 0.60 eV higher in r²SCAN than in the RPA with G₀W₀'s edge, and 0.42 higher in HSE06 (20 and 14% of G₀W₀'s gap). DD-PBE0's and HISS's differed from the RPA's by 2 and 4% of it (root mean squares). No energy or level of this defect in an amorphous film was compared with a measurement, so those and their trends with composition are unchecked. We found no sound measured energy of a peroxide of In, Ga or Zn. In crystals, the enthalpies of making Li₂O₂, SrO₂ and BaO₂ from their metals' oxides and O₂ were compared with measured ones, at 298 K and with r²SCAN's harmonic modes. HSE06's were too high by 0.29 eV for each added O (a root mean square; 49% of their size), which misses our bar of 0.2 eV, DD-PBE0's by 49%, HISS's by 41% and r²SCAN's by 27%. HSE06's changes between metals were off by 17% of the measured changes, within our bar of 50%. In crystalline β-Ga₂O₃ a spin resonance is put down to a hole that traps itself on one O, though that is disputed. r²SCAN's search found none there, which is a miss. HSE06's direct relaxation was added after that, and so doesn't count, but traps one, with its level 0.14 eV (3% of the gap) over the valence edge. HSE06's gap of amorphous InGaZnO₄ is 21% under measured ones, and DD-PBE0's and HISS's are 8 to 9% over."], "members": [{"member": "cooled at 3 K/ps", "note": "Over 8 of 8 sites, with a standard error of about 0.06.", "r²SCAN": -1.43, "HSE06": -1.61, "DD-PBE0": -2.02, "HISS": -2.08, "HSE06, relaxed": -1.64}, {"member": "cooled at 10 K/ps", "note": "Over 8 of 8 sites, with a standard error of about 0.06.", "r²SCAN": -1.5, "HSE06": -1.69, "DD-PBE0": -2.1, "HISS": -2.15, "HSE06, relaxed": -1.71}, {"member": "cooled at 270 K/ps", "note": "Over 8 of 8 sites, with a standard error of about 0.07.", "r²SCAN": -1.49, "HSE06": -1.68, "DD-PBE0": -2.1, "HISS": -2.13, "HSE06, relaxed": -1.7}], "agreement": {"margin": 0.1, "all methods": {"on_each_member's_sign": {"agree": 3, "disagree": 0}, "on_each_pair's_order": {"agree": 0, "disagree": 0, "too_close_to_tell": 3}}, "HSE06 against r²SCAN": {"on_each_member's_sign": {"agree": 3, "disagree": 0}, "on_each_pair's_order": {"agree": 0, "disagree": 0, "too_close_to_tell": 3}, "mean_difference": -0.187, "mean_absolute_difference_as_percent_of_the_mean_size": 12.7, "mean_absolute_difference_in_changes_between_members_as_percent_of_their_mean_size": null}, "DD-PBE0 against r²SCAN": {"on_each_member's_sign": {"agree": 3, "disagree": 0}, "on_each_pair's_order": {"agree": 0, "disagree": 0, "too_close_to_tell": 3}, "mean_difference": -0.6, "mean_absolute_difference_as_percent_of_the_mean_size": 40.7, "mean_absolute_difference_in_changes_between_members_as_percent_of_their_mean_size": null}, "HISS against r²SCAN": {"on_each_member's_sign": {"agree": 3, "disagree": 0}, "on_each_pair's_order": {"agree": 0, "disagree": 0, "too_close_to_tell": 3}, "mean_difference": -0.647, "mean_absolute_difference_as_percent_of_the_mean_size": 43.9, "mean_absolute_difference_in_changes_between_members_as_percent_of_their_mean_size": null}, "HSE06, relaxed against r²SCAN": {"on_each_member's_sign": {"agree": 3, "disagree": 0}, "on_each_pair's_order": {"agree": 0, "disagree": 0, "too_close_to_tell": 3}, "mean_difference": -0.21, "mean_absolute_difference_as_percent_of_the_mean_size": 14.3, "mean_absolute_difference_in_changes_between_members_as_percent_of_their_mean_size": null}}}, {"quantity": "the mean over sites of the level (+2/+1) from the conduction edge, in eV", "methods_and_checks": ["Plane-wave PAW DFT in our DFT code, in periodic amorphous cells of about 72 metal atoms that a learned potential quenched and r²SCAN relaxed. r²SCAN found the structures, and the hybrids are single points there. DD-PBE0 has 1/ε∞ of exact exchange, and HISS is a double range-separated hybrid. Each site is an O that was chosen for having the largest share of its cell's highest filled level in r²SCAN. \"HSE06, relaxed\" is no single point, but has each structure converged again in HSE06. At each charge DFT relaxed starting structures about the site. Where a first round of those gave a form of the wanted sort, with an even number of electrons, a learned potential proposed more. The lowest form of that sort was taken, which needn't be the lowest in the cell. Where hops were searched, it then settled, step by step, into any lower minimum that it reaches with its charge kept, either over less than 0.2 eV or, if that minimum is no hop away, by a way no higher than its lowest hop. The film wasn't annealed about it. No atom comes or goes, and charge 0 is the perfect film. At +2 two O are bonded, as a peroxide. The first starts lay within about 3.5 Å of the chosen O, and were followed wherever they relaxed to. At +1 one hole is trapped, within 4.2 Å of the chosen O, and may lie on other atoms. A single hole counts as trapped if two atoms have at least 0.45 of its spin in r²SCAN, by Hirshfeld's moments. r²SCAN tends to spread a hole, and to distort the film too little about it. It may find none where a hybrid would, and the hybrids' single points may bind one too weakly. That, or a missed form, would make the correlation energy U too low. So a hole was also relaxed in HSE06 directly, with the metals pushed back from one O near the defect, and the spin set there. It began from r²SCAN's lowest minimum, or from the form with no hole, and r²SCAN's starts may include its result. In \"HSE06, relaxed\", levels and comparisons between sites take the lower of the two forms, unless that hole went over 4.2 Å away. Where it's over 0.1 eV the lower, those comparisons leave out the other methods' values that involve this charge, as a film's means always do. They leave out those values in every method where HSE06's hole didn't stay at the defect, and r²SCAN's lies over 0.2 eV above one that spread or went elsewhere. A formation energy has the Fermi level at the same method's conduction edge and has Kumagai and Oba's correction for a charge's images. A level (q/q′) is the Fermi level at which those charges' lowest forms tie. Unless they say otherwise, levels are counted from the same method's conduction edge in the perfect cell, with its atoms at rest, so a positive one is in the band. The valence edge is that cell's highest filled level, and a level under it means that the holes would rather be in the band. Two charges' forms may lie at different places, and what is calculated from both then includes the energy of that move. A site that has no such form, as one that traps nothing, has no value. Two sites that lead to one form count once. The methods share their sites, so they can agree on a difference that is only the sites' scatter. At 30 sites of ten such defects in three compositions, r²SCAN's search was repeated with up to twice the starts and other random shakes. Of their 55 forms, 51 kept their energy within 0.05 eV. The other four differed by 0.3 to 0.5 eV (20 to 35% of r²SCAN's mean gap), two each way, so a search can miss a lower form. In cells four times as large, relaxed again in r²SCAN at the lower cutoff and with no new search, 55 formation energies moved by 0.13 eV, and 39 levels by 0.12 (root mean squares; both about 9% of that gap). Those of charged added O, of two holes and of two trapped electrons moved by up to 0.5. One lone hole spread further there. At the same structures, 16 r²SCAN levels differed in VASP by 0.04 eV, and 47 formation energies by 0.08 (root mean squares; 3 and 6% of that gap). From each method's conduction edge, 27 two-electron levels of added O, and of N, F or Cl in an O's place, lay on average 0.60 eV higher in r²SCAN than in the RPA with G₀W₀'s edge, and 0.42 higher in HSE06 (20 and 14% of G₀W₀'s gap). DD-PBE0's and HISS's differed from the RPA's by 2 and 4% of it (root mean squares). No energy or level of this defect in an amorphous film was compared with a measurement, so those and their trends with composition are unchecked. We found no sound measured energy of a peroxide of In, Ga or Zn. In crystals, the enthalpies of making Li₂O₂, SrO₂ and BaO₂ from their metals' oxides and O₂ were compared with measured ones, at 298 K and with r²SCAN's harmonic modes. HSE06's were too high by 0.29 eV for each added O (a root mean square; 49% of their size), which misses our bar of 0.2 eV, DD-PBE0's by 49%, HISS's by 41% and r²SCAN's by 27%. HSE06's changes between metals were off by 17% of the measured changes, within our bar of 50%. In crystalline β-Ga₂O₃ a spin resonance is put down to a hole that traps itself on one O, though that is disputed. r²SCAN's search found none there, which is a miss. HSE06's direct relaxation was added after that, and so doesn't count, but traps one, with its level 0.14 eV (3% of the gap) over the valence edge. HSE06's gap of amorphous InGaZnO₄ is 21% under measured ones, and DD-PBE0's and HISS's are 8 to 9% over."], "members": [{"member": "cooled at 3 K/ps", "note": "Over 7 of 8 sites, with a standard error of about 0.14.", "HSE06, relaxed": -1.21}, {"member": "cooled at 10 K/ps", "note": "Over 8 of 8 sites, with a standard error of about 0.07.", "HSE06, relaxed": -1.4}, {"member": "cooled at 270 K/ps", "note": "Over 7 of 8 sites, with a standard error of about 0.09.", "HSE06, relaxed": -1.56}]}, {"quantity": "the mean over sites of the level (+1/0) from the conduction edge, in eV", "methods_and_checks": ["Plane-wave PAW DFT in our DFT code, in periodic amorphous cells of about 72 metal atoms that a learned potential quenched and r²SCAN relaxed. r²SCAN found the structures, and the hybrids are single points there. DD-PBE0 has 1/ε∞ of exact exchange, and HISS is a double range-separated hybrid. Each site is an O that was chosen for having the largest share of its cell's highest filled level in r²SCAN. \"HSE06, relaxed\" is no single point, but has each structure converged again in HSE06. At each charge DFT relaxed starting structures about the site. Where a first round of those gave a form of the wanted sort, with an even number of electrons, a learned potential proposed more. The lowest form of that sort was taken, which needn't be the lowest in the cell. Where hops were searched, it then settled, step by step, into any lower minimum that it reaches with its charge kept, either over less than 0.2 eV or, if that minimum is no hop away, by a way no higher than its lowest hop. The film wasn't annealed about it. No atom comes or goes, and charge 0 is the perfect film. At +2 two O are bonded, as a peroxide. The first starts lay within about 3.5 Å of the chosen O, and were followed wherever they relaxed to. At +1 one hole is trapped, within 4.2 Å of the chosen O, and may lie on other atoms. A single hole counts as trapped if two atoms have at least 0.45 of its spin in r²SCAN, by Hirshfeld's moments. r²SCAN tends to spread a hole, and to distort the film too little about it. It may find none where a hybrid would, and the hybrids' single points may bind one too weakly. That, or a missed form, would make the correlation energy U too low. So a hole was also relaxed in HSE06 directly, with the metals pushed back from one O near the defect, and the spin set there. It began from r²SCAN's lowest minimum, or from the form with no hole, and r²SCAN's starts may include its result. In \"HSE06, relaxed\", levels and comparisons between sites take the lower of the two forms, unless that hole went over 4.2 Å away. Where it's over 0.1 eV the lower, those comparisons leave out the other methods' values that involve this charge, as a film's means always do. They leave out those values in every method where HSE06's hole didn't stay at the defect, and r²SCAN's lies over 0.2 eV above one that spread or went elsewhere. A formation energy has the Fermi level at the same method's conduction edge and has Kumagai and Oba's correction for a charge's images. A level (q/q′) is the Fermi level at which those charges' lowest forms tie. Unless they say otherwise, levels are counted from the same method's conduction edge in the perfect cell, with its atoms at rest, so a positive one is in the band. The valence edge is that cell's highest filled level, and a level under it means that the holes would rather be in the band. Two charges' forms may lie at different places, and what is calculated from both then includes the energy of that move. A site that has no such form, as one that traps nothing, has no value. Two sites that lead to one form count once. The methods share their sites, so they can agree on a difference that is only the sites' scatter. At 30 sites of ten such defects in three compositions, r²SCAN's search was repeated with up to twice the starts and other random shakes. Of their 55 forms, 51 kept their energy within 0.05 eV. The other four differed by 0.3 to 0.5 eV (20 to 35% of r²SCAN's mean gap), two each way, so a search can miss a lower form. In cells four times as large, relaxed again in r²SCAN at the lower cutoff and with no new search, 55 formation energies moved by 0.13 eV, and 39 levels by 0.12 (root mean squares; both about 9% of that gap). Those of charged added O, of two holes and of two trapped electrons moved by up to 0.5. One lone hole spread further there. At the same structures, 16 r²SCAN levels differed in VASP by 0.04 eV, and 47 formation energies by 0.08 (root mean squares; 3 and 6% of that gap). From each method's conduction edge, 27 two-electron levels of added O, and of N, F or Cl in an O's place, lay on average 0.60 eV higher in r²SCAN than in the RPA with G₀W₀'s edge, and 0.42 higher in HSE06 (20 and 14% of G₀W₀'s gap). DD-PBE0's and HISS's differed from the RPA's by 2 and 4% of it (root mean squares). No energy or level of this defect in an amorphous film was compared with a measurement, so those and their trends with composition are unchecked. We found no sound measured energy of a peroxide of In, Ga or Zn. In crystals, the enthalpies of making Li₂O₂, SrO₂ and BaO₂ from their metals' oxides and O₂ were compared with measured ones, at 298 K and with r²SCAN's harmonic modes. HSE06's were too high by 0.29 eV for each added O (a root mean square; 49% of their size), which misses our bar of 0.2 eV, DD-PBE0's by 49%, HISS's by 41% and r²SCAN's by 27%. HSE06's changes between metals were off by 17% of the measured changes, within our bar of 50%. In crystalline β-Ga₂O₃ a spin resonance is put down to a hole that traps itself on one O, though that is disputed. r²SCAN's search found none there, which is a miss. HSE06's direct relaxation was added after that, and so doesn't count, but traps one, with its level 0.14 eV (3% of the gap) over the valence edge. HSE06's gap of amorphous InGaZnO₄ is 21% under measured ones, and DD-PBE0's and HISS's are 8 to 9% over."], "members": [{"member": "cooled at 3 K/ps", "note": "Over 7 of 8 sites, with a standard error of about 0.04.", "HSE06, relaxed": -2.03}, {"member": "cooled at 10 K/ps", "note": "Over 8 of 8 sites, with a standard error of about 0.07.", "HSE06, relaxed": -2.02}, {"member": "cooled at 270 K/ps", "note": "Over 7 of 8 sites, with a standard error of about 0.09.", "HSE06, relaxed": -1.88}]}, {"quantity": "the mean over sites of the level (+2/0) over the valence edge, in eV", "methods_and_checks": ["Plane-wave PAW DFT in our DFT code, in periodic amorphous cells of about 72 metal atoms that a learned potential quenched and r²SCAN relaxed. r²SCAN found the structures, and the hybrids are single points there. DD-PBE0 has 1/ε∞ of exact exchange, and HISS is a double range-separated hybrid. Each site is an O that was chosen for having the largest share of its cell's highest filled level in r²SCAN. \"HSE06, relaxed\" is no single point, but has each structure converged again in HSE06. At each charge DFT relaxed starting structures about the site. Where a first round of those gave a form of the wanted sort, with an even number of electrons, a learned potential proposed more. The lowest form of that sort was taken, which needn't be the lowest in the cell. Where hops were searched, it then settled, step by step, into any lower minimum that it reaches with its charge kept, either over less than 0.2 eV or, if that minimum is no hop away, by a way no higher than its lowest hop. The film wasn't annealed about it. No atom comes or goes, and charge 0 is the perfect film. At +2 two O are bonded, as a peroxide. The first starts lay within about 3.5 Å of the chosen O, and were followed wherever they relaxed to. At +1 one hole is trapped, within 4.2 Å of the chosen O, and may lie on other atoms. A single hole counts as trapped if two atoms have at least 0.45 of its spin in r²SCAN, by Hirshfeld's moments. r²SCAN tends to spread a hole, and to distort the film too little about it. It may find none where a hybrid would, and the hybrids' single points may bind one too weakly. That, or a missed form, would make the correlation energy U too low. So a hole was also relaxed in HSE06 directly, with the metals pushed back from one O near the defect, and the spin set there. It began from r²SCAN's lowest minimum, or from the form with no hole, and r²SCAN's starts may include its result. In \"HSE06, relaxed\", levels and comparisons between sites take the lower of the two forms, unless that hole went over 4.2 Å away. Where it's over 0.1 eV the lower, those comparisons leave out the other methods' values that involve this charge, as a film's means always do. They leave out those values in every method where HSE06's hole didn't stay at the defect, and r²SCAN's lies over 0.2 eV above one that spread or went elsewhere. A formation energy has the Fermi level at the same method's conduction edge and has Kumagai and Oba's correction for a charge's images. A level (q/q′) is the Fermi level at which those charges' lowest forms tie. Unless they say otherwise, levels are counted from the same method's conduction edge in the perfect cell, with its atoms at rest, so a positive one is in the band. The valence edge is that cell's highest filled level, and a level under it means that the holes would rather be in the band. Two charges' forms may lie at different places, and what is calculated from both then includes the energy of that move. A site that has no such form, as one that traps nothing, has no value. Two sites that lead to one form count once. The methods share their sites, so they can agree on a difference that is only the sites' scatter. At 30 sites of ten such defects in three compositions, r²SCAN's search was repeated with up to twice the starts and other random shakes. Of their 55 forms, 51 kept their energy within 0.05 eV. The other four differed by 0.3 to 0.5 eV (20 to 35% of r²SCAN's mean gap), two each way, so a search can miss a lower form. In cells four times as large, relaxed again in r²SCAN at the lower cutoff and with no new search, 55 formation energies moved by 0.13 eV, and 39 levels by 0.12 (root mean squares; both about 9% of that gap). Those of charged added O, of two holes and of two trapped electrons moved by up to 0.5. One lone hole spread further there. At the same structures, 16 r²SCAN levels differed in VASP by 0.04 eV, and 47 formation energies by 0.08 (root mean squares; 3 and 6% of that gap). From each method's conduction edge, 27 two-electron levels of added O, and of N, F or Cl in an O's place, lay on average 0.60 eV higher in r²SCAN than in the RPA with G₀W₀'s edge, and 0.42 higher in HSE06 (20 and 14% of G₀W₀'s gap). DD-PBE0's and HISS's differed from the RPA's by 2 and 4% of it (root mean squares). No energy or level of this defect in an amorphous film was compared with a measurement, so those and their trends with composition are unchecked. We found no sound measured energy of a peroxide of In, Ga or Zn. In crystals, the enthalpies of making Li₂O₂, SrO₂ and BaO₂ from their metals' oxides and O₂ were compared with measured ones, at 298 K and with r²SCAN's harmonic modes. HSE06's were too high by 0.29 eV for each added O (a root mean square; 49% of their size), which misses our bar of 0.2 eV, DD-PBE0's by 49%, HISS's by 41% and r²SCAN's by 27%. HSE06's changes between metals were off by 17% of the measured changes, within our bar of 50%. In crystalline β-Ga₂O₃ a spin resonance is put down to a hole that traps itself on one O, though that is disputed. r²SCAN's search found none there, which is a miss. HSE06's direct relaxation was added after that, and so doesn't count, but traps one, with its level 0.14 eV (3% of the gap) over the valence edge. HSE06's gap of amorphous InGaZnO₄ is 21% under measured ones, and DD-PBE0's and HISS's are 8 to 9% over."], "members": [{"member": "cooled at 3 K/ps", "note": "Over 8 of 8 sites, with a standard error of about 0.04.", "r²SCAN": 0.04, "HSE06": 0.98, "DD-PBE0": 1.51, "HISS": 1.44, "HSE06, relaxed": 1.02}, {"member": "cooled at 10 K/ps", "note": "Over 8 of 8 sites, with a standard error of about 0.06.", "r²SCAN": -0.13, "HSE06": 0.8, "DD-PBE0": 1.33, "HISS": 1.24, "HSE06, relaxed": 0.83}, {"member": "cooled at 270 K/ps", "note": "Over 8 of 8 sites, with a standard error of about 0.08.", "r²SCAN": -0.11, "HSE06": 0.82, "DD-PBE0": 1.37, "HISS": 1.28, "HSE06, relaxed": 0.84}], "agreement": {"margin": 0.11, "all methods": {"on_each_member's_sign": {"agree": 0, "disagree": 1, "too_close_to_tell": 2}, "on_each_pair's_order": {"agree": 2, "disagree": 0, "too_close_to_tell": 1}}, "HSE06 against r²SCAN": {"on_each_member's_sign": {"agree": 0, "disagree": 1, "too_close_to_tell": 2}, "on_each_pair's_order": {"agree": 2, "disagree": 0, "too_close_to_tell": 1}, "mean_difference": 0.933, "mean_absolute_difference_as_percent_of_the_mean_size": null, "mean_absolute_difference_in_changes_between_members_as_percent_of_their_mean_size": 5.9}, "DD-PBE0 against r²SCAN": {"on_each_member's_sign": {"agree": 0, "disagree": 1, "too_close_to_tell": 2}, "on_each_pair's_order": {"agree": 2, "disagree": 0, "too_close_to_tell": 1}, "mean_difference": 1.47, "mean_absolute_difference_as_percent_of_the_mean_size": null, "mean_absolute_difference_in_changes_between_members_as_percent_of_their_mean_size": 11.8}, "HISS against r²SCAN": {"on_each_member's_sign": {"agree": 0, "disagree": 1, "too_close_to_tell": 2}, "on_each_pair's_order": {"agree": 2, "disagree": 0, "too_close_to_tell": 1}, "mean_difference": 1.39, "mean_absolute_difference_as_percent_of_the_mean_size": null, "mean_absolute_difference_in_changes_between_members_as_percent_of_their_mean_size": 17.6}, "HSE06, relaxed against r²SCAN": {"on_each_member's_sign": {"agree": 0, "disagree": 1, "too_close_to_tell": 2}, "on_each_pair's_order": {"agree": 2, "disagree": 0, "too_close_to_tell": 1}, "mean_difference": 0.963, "mean_absolute_difference_as_percent_of_the_mean_size": null, "mean_absolute_difference_in_changes_between_members_as_percent_of_their_mean_size": 17.6}}}, {"quantity": "the mean over sites of the level (+2/+1) over the valence edge, in eV", "methods_and_checks": ["Plane-wave PAW DFT in our DFT code, in periodic amorphous cells of about 72 metal atoms that a learned potential quenched and r²SCAN relaxed. r²SCAN found the structures, and the hybrids are single points there. DD-PBE0 has 1/ε∞ of exact exchange, and HISS is a double range-separated hybrid. Each site is an O that was chosen for having the largest share of its cell's highest filled level in r²SCAN. \"HSE06, relaxed\" is no single point, but has each structure converged again in HSE06. At each charge DFT relaxed starting structures about the site. Where a first round of those gave a form of the wanted sort, with an even number of electrons, a learned potential proposed more. The lowest form of that sort was taken, which needn't be the lowest in the cell. Where hops were searched, it then settled, step by step, into any lower minimum that it reaches with its charge kept, either over less than 0.2 eV or, if that minimum is no hop away, by a way no higher than its lowest hop. The film wasn't annealed about it. No atom comes or goes, and charge 0 is the perfect film. At +2 two O are bonded, as a peroxide. The first starts lay within about 3.5 Å of the chosen O, and were followed wherever they relaxed to. At +1 one hole is trapped, within 4.2 Å of the chosen O, and may lie on other atoms. A single hole counts as trapped if two atoms have at least 0.45 of its spin in r²SCAN, by Hirshfeld's moments. r²SCAN tends to spread a hole, and to distort the film too little about it. It may find none where a hybrid would, and the hybrids' single points may bind one too weakly. That, or a missed form, would make the correlation energy U too low. So a hole was also relaxed in HSE06 directly, with the metals pushed back from one O near the defect, and the spin set there. It began from r²SCAN's lowest minimum, or from the form with no hole, and r²SCAN's starts may include its result. In \"HSE06, relaxed\", levels and comparisons between sites take the lower of the two forms, unless that hole went over 4.2 Å away. Where it's over 0.1 eV the lower, those comparisons leave out the other methods' values that involve this charge, as a film's means always do. They leave out those values in every method where HSE06's hole didn't stay at the defect, and r²SCAN's lies over 0.2 eV above one that spread or went elsewhere. A formation energy has the Fermi level at the same method's conduction edge and has Kumagai and Oba's correction for a charge's images. A level (q/q′) is the Fermi level at which those charges' lowest forms tie. Unless they say otherwise, levels are counted from the same method's conduction edge in the perfect cell, with its atoms at rest, so a positive one is in the band. The valence edge is that cell's highest filled level, and a level under it means that the holes would rather be in the band. Two charges' forms may lie at different places, and what is calculated from both then includes the energy of that move. A site that has no such form, as one that traps nothing, has no value. Two sites that lead to one form count once. The methods share their sites, so they can agree on a difference that is only the sites' scatter. At 30 sites of ten such defects in three compositions, r²SCAN's search was repeated with up to twice the starts and other random shakes. Of their 55 forms, 51 kept their energy within 0.05 eV. The other four differed by 0.3 to 0.5 eV (20 to 35% of r²SCAN's mean gap), two each way, so a search can miss a lower form. In cells four times as large, relaxed again in r²SCAN at the lower cutoff and with no new search, 55 formation energies moved by 0.13 eV, and 39 levels by 0.12 (root mean squares; both about 9% of that gap). Those of charged added O, of two holes and of two trapped electrons moved by up to 0.5. One lone hole spread further there. At the same structures, 16 r²SCAN levels differed in VASP by 0.04 eV, and 47 formation energies by 0.08 (root mean squares; 3 and 6% of that gap). From each method's conduction edge, 27 two-electron levels of added O, and of N, F or Cl in an O's place, lay on average 0.60 eV higher in r²SCAN than in the RPA with G₀W₀'s edge, and 0.42 higher in HSE06 (20 and 14% of G₀W₀'s gap). DD-PBE0's and HISS's differed from the RPA's by 2 and 4% of it (root mean squares). No energy or level of this defect in an amorphous film was compared with a measurement, so those and their trends with composition are unchecked. We found no sound measured energy of a peroxide of In, Ga or Zn. In crystals, the enthalpies of making Li₂O₂, SrO₂ and BaO₂ from their metals' oxides and O₂ were compared with measured ones, at 298 K and with r²SCAN's harmonic modes. HSE06's were too high by 0.29 eV for each added O (a root mean square; 49% of their size), which misses our bar of 0.2 eV, DD-PBE0's by 49%, HISS's by 41% and r²SCAN's by 27%. HSE06's changes between metals were off by 17% of the measured changes, within our bar of 50%. In crystalline β-Ga₂O₃ a spin resonance is put down to a hole that traps itself on one O, though that is disputed. r²SCAN's search found none there, which is a miss. HSE06's direct relaxation was added after that, and so doesn't count, but traps one, with its level 0.14 eV (3% of the gap) over the valence edge. HSE06's gap of amorphous InGaZnO₄ is 21% under measured ones, and DD-PBE0's and HISS's are 8 to 9% over."], "members": [{"member": "cooled at 3 K/ps", "note": "Over 7 of 8 sites, with a standard error of about 0.12.", "HSE06, relaxed": 1.44}, {"member": "cooled at 10 K/ps", "note": "Over 8 of 8 sites, with a standard error of about 0.08.", "HSE06, relaxed": 1.14}, {"member": "cooled at 270 K/ps", "note": "Over 7 of 8 sites, with a standard error of about 0.11.", "HSE06, relaxed": 1.03}]}, {"quantity": "the mean over sites of the level (+1/0) over the valence edge, in eV", "methods_and_checks": ["Plane-wave PAW DFT in our DFT code, in periodic amorphous cells of about 72 metal atoms that a learned potential quenched and r²SCAN relaxed. r²SCAN found the structures, and the hybrids are single points there. DD-PBE0 has 1/ε∞ of exact exchange, and HISS is a double range-separated hybrid. Each site is an O that was chosen for having the largest share of its cell's highest filled level in r²SCAN. \"HSE06, relaxed\" is no single point, but has each structure converged again in HSE06. At each charge DFT relaxed starting structures about the site. Where a first round of those gave a form of the wanted sort, with an even number of electrons, a learned potential proposed more. The lowest form of that sort was taken, which needn't be the lowest in the cell. Where hops were searched, it then settled, step by step, into any lower minimum that it reaches with its charge kept, either over less than 0.2 eV or, if that minimum is no hop away, by a way no higher than its lowest hop. The film wasn't annealed about it. No atom comes or goes, and charge 0 is the perfect film. At +2 two O are bonded, as a peroxide. The first starts lay within about 3.5 Å of the chosen O, and were followed wherever they relaxed to. At +1 one hole is trapped, within 4.2 Å of the chosen O, and may lie on other atoms. A single hole counts as trapped if two atoms have at least 0.45 of its spin in r²SCAN, by Hirshfeld's moments. r²SCAN tends to spread a hole, and to distort the film too little about it. It may find none where a hybrid would, and the hybrids' single points may bind one too weakly. That, or a missed form, would make the correlation energy U too low. So a hole was also relaxed in HSE06 directly, with the metals pushed back from one O near the defect, and the spin set there. It began from r²SCAN's lowest minimum, or from the form with no hole, and r²SCAN's starts may include its result. In \"HSE06, relaxed\", levels and comparisons between sites take the lower of the two forms, unless that hole went over 4.2 Å away. Where it's over 0.1 eV the lower, those comparisons leave out the other methods' values that involve this charge, as a film's means always do. They leave out those values in every method where HSE06's hole didn't stay at the defect, and r²SCAN's lies over 0.2 eV above one that spread or went elsewhere. A formation energy has the Fermi level at the same method's conduction edge and has Kumagai and Oba's correction for a charge's images. A level (q/q′) is the Fermi level at which those charges' lowest forms tie. Unless they say otherwise, levels are counted from the same method's conduction edge in the perfect cell, with its atoms at rest, so a positive one is in the band. The valence edge is that cell's highest filled level, and a level under it means that the holes would rather be in the band. Two charges' forms may lie at different places, and what is calculated from both then includes the energy of that move. A site that has no such form, as one that traps nothing, has no value. Two sites that lead to one form count once. The methods share their sites, so they can agree on a difference that is only the sites' scatter. At 30 sites of ten such defects in three compositions, r²SCAN's search was repeated with up to twice the starts and other random shakes. Of their 55 forms, 51 kept their energy within 0.05 eV. The other four differed by 0.3 to 0.5 eV (20 to 35% of r²SCAN's mean gap), two each way, so a search can miss a lower form. In cells four times as large, relaxed again in r²SCAN at the lower cutoff and with no new search, 55 formation energies moved by 0.13 eV, and 39 levels by 0.12 (root mean squares; both about 9% of that gap). Those of charged added O, of two holes and of two trapped electrons moved by up to 0.5. One lone hole spread further there. At the same structures, 16 r²SCAN levels differed in VASP by 0.04 eV, and 47 formation energies by 0.08 (root mean squares; 3 and 6% of that gap). From each method's conduction edge, 27 two-electron levels of added O, and of N, F or Cl in an O's place, lay on average 0.60 eV higher in r²SCAN than in the RPA with G₀W₀'s edge, and 0.42 higher in HSE06 (20 and 14% of G₀W₀'s gap). DD-PBE0's and HISS's differed from the RPA's by 2 and 4% of it (root mean squares). No energy or level of this defect in an amorphous film was compared with a measurement, so those and their trends with composition are unchecked. We found no sound measured energy of a peroxide of In, Ga or Zn. In crystals, the enthalpies of making Li₂O₂, SrO₂ and BaO₂ from their metals' oxides and O₂ were compared with measured ones, at 298 K and with r²SCAN's harmonic modes. HSE06's were too high by 0.29 eV for each added O (a root mean square; 49% of their size), which misses our bar of 0.2 eV, DD-PBE0's by 49%, HISS's by 41% and r²SCAN's by 27%. HSE06's changes between metals were off by 17% of the measured changes, within our bar of 50%. In crystalline β-Ga₂O₃ a spin resonance is put down to a hole that traps itself on one O, though that is disputed. r²SCAN's search found none there, which is a miss. HSE06's direct relaxation was added after that, and so doesn't count, but traps one, with its level 0.14 eV (3% of the gap) over the valence edge. HSE06's gap of amorphous InGaZnO₄ is 21% under measured ones, and DD-PBE0's and HISS's are 8 to 9% over."], "members": [{"member": "cooled at 3 K/ps", "note": "Over 7 of 8 sites, with a standard error of about 0.05.", "HSE06, relaxed": 0.62}, {"member": "cooled at 10 K/ps", "note": "Over 8 of 8 sites, with a standard error of about 0.06.", "HSE06, relaxed": 0.52}, {"member": "cooled at 270 K/ps", "note": "Over 7 of 8 sites, with a standard error of about 0.08.", "HSE06, relaxed": 0.71}]}, {"quantity": "the mean over sites of the correlation energy U, which is the second electron's level less the first's, in eV", "methods_and_checks": ["Plane-wave PAW DFT in our DFT code, in periodic amorphous cells of about 72 metal atoms that a learned potential quenched and r²SCAN relaxed. r²SCAN found the structures, and the hybrids are single points there. DD-PBE0 has 1/ε∞ of exact exchange, and HISS is a double range-separated hybrid. Each site is an O that was chosen for having the largest share of its cell's highest filled level in r²SCAN. \"HSE06, relaxed\" is no single point, but has each structure converged again in HSE06. At each charge DFT relaxed starting structures about the site. Where a first round of those gave a form of the wanted sort, with an even number of electrons, a learned potential proposed more. The lowest form of that sort was taken, which needn't be the lowest in the cell. Where hops were searched, it then settled, step by step, into any lower minimum that it reaches with its charge kept, either over less than 0.2 eV or, if that minimum is no hop away, by a way no higher than its lowest hop. The film wasn't annealed about it. No atom comes or goes, and charge 0 is the perfect film. At +2 two O are bonded, as a peroxide. The first starts lay within about 3.5 Å of the chosen O, and were followed wherever they relaxed to. At +1 one hole is trapped, within 4.2 Å of the chosen O, and may lie on other atoms. A single hole counts as trapped if two atoms have at least 0.45 of its spin in r²SCAN, by Hirshfeld's moments. r²SCAN tends to spread a hole, and to distort the film too little about it. It may find none where a hybrid would, and the hybrids' single points may bind one too weakly. That, or a missed form, would make the correlation energy U too low. So a hole was also relaxed in HSE06 directly, with the metals pushed back from one O near the defect, and the spin set there. It began from r²SCAN's lowest minimum, or from the form with no hole, and r²SCAN's starts may include its result. In \"HSE06, relaxed\", levels and comparisons between sites take the lower of the two forms, unless that hole went over 4.2 Å away. Where it's over 0.1 eV the lower, those comparisons leave out the other methods' values that involve this charge, as a film's means always do. They leave out those values in every method where HSE06's hole didn't stay at the defect, and r²SCAN's lies over 0.2 eV above one that spread or went elsewhere. A formation energy has the Fermi level at the same method's conduction edge and has Kumagai and Oba's correction for a charge's images. A level (q/q′) is the Fermi level at which those charges' lowest forms tie. Unless they say otherwise, levels are counted from the same method's conduction edge in the perfect cell, with its atoms at rest, so a positive one is in the band. The valence edge is that cell's highest filled level, and a level under it means that the holes would rather be in the band. Two charges' forms may lie at different places, and what is calculated from both then includes the energy of that move. A site that has no such form, as one that traps nothing, has no value. Two sites that lead to one form count once. The methods share their sites, so they can agree on a difference that is only the sites' scatter. At 30 sites of ten such defects in three compositions, r²SCAN's search was repeated with up to twice the starts and other random shakes. Of their 55 forms, 51 kept their energy within 0.05 eV. The other four differed by 0.3 to 0.5 eV (20 to 35% of r²SCAN's mean gap), two each way, so a search can miss a lower form. In cells four times as large, relaxed again in r²SCAN at the lower cutoff and with no new search, 55 formation energies moved by 0.13 eV, and 39 levels by 0.12 (root mean squares; both about 9% of that gap). Those of charged added O, of two holes and of two trapped electrons moved by up to 0.5. One lone hole spread further there. At the same structures, 16 r²SCAN levels differed in VASP by 0.04 eV, and 47 formation energies by 0.08 (root mean squares; 3 and 6% of that gap). From each method's conduction edge, 27 two-electron levels of added O, and of N, F or Cl in an O's place, lay on average 0.60 eV higher in r²SCAN than in the RPA with G₀W₀'s edge, and 0.42 higher in HSE06 (20 and 14% of G₀W₀'s gap). DD-PBE0's and HISS's differed from the RPA's by 2 and 4% of it (root mean squares). No energy or level of this defect in an amorphous film was compared with a measurement, so those and their trends with composition are unchecked. We found no sound measured energy of a peroxide of In, Ga or Zn. In crystals, the enthalpies of making Li₂O₂, SrO₂ and BaO₂ from their metals' oxides and O₂ were compared with measured ones, at 298 K and with r²SCAN's harmonic modes. HSE06's were too high by 0.29 eV for each added O (a root mean square; 49% of their size), which misses our bar of 0.2 eV, DD-PBE0's by 49%, HISS's by 41% and r²SCAN's by 27%. HSE06's changes between metals were off by 17% of the measured changes, within our bar of 50%. In crystalline β-Ga₂O₃ a spin resonance is put down to a hole that traps itself on one O, though that is disputed. r²SCAN's search found none there, which is a miss. HSE06's direct relaxation was added after that, and so doesn't count, but traps one, with its level 0.14 eV (3% of the gap) over the valence edge. HSE06's gap of amorphous InGaZnO₄ is 21% under measured ones, and DD-PBE0's and HISS's are 8 to 9% over."], "members": [{"member": "cooled at 3 K/ps", "note": "Over 7 of 8 sites, with a standard error of about 0.15.", "HSE06, relaxed": -0.82}, {"member": "cooled at 10 K/ps", "note": "Over 8 of 8 sites, with a standard error of about 0.07.", "HSE06, relaxed": -0.62}, {"member": "cooled at 270 K/ps", "note": "Over 7 of 8 sites, with a standard error of about 0.12.", "HSE06, relaxed": -0.32}]}, {"quantity": "the mean over sites of the formation energy at charge +2, in eV", "methods_and_checks": ["Plane-wave PAW DFT in our DFT code, in periodic amorphous cells of about 72 metal atoms that a learned potential quenched and r²SCAN relaxed. r²SCAN found the structures, and the hybrids are single points there. DD-PBE0 has 1/ε∞ of exact exchange, and HISS is a double range-separated hybrid. Each site is an O that was chosen for having the largest share of its cell's highest filled level in r²SCAN. \"HSE06, relaxed\" is no single point, but has each structure converged again in HSE06. At each charge DFT relaxed starting structures about the site. Where a first round of those gave a form of the wanted sort, with an even number of electrons, a learned potential proposed more. The lowest form of that sort was taken, which needn't be the lowest in the cell. Where hops were searched, it then settled, step by step, into any lower minimum that it reaches with its charge kept, either over less than 0.2 eV or, if that minimum is no hop away, by a way no higher than its lowest hop. The film wasn't annealed about it. No atom comes or goes, and charge 0 is the perfect film. At +2 two O are bonded, as a peroxide. The first starts lay within about 3.5 Å of the chosen O, and were followed wherever they relaxed to. At +1 one hole is trapped, within 4.2 Å of the chosen O, and may lie on other atoms. A single hole counts as trapped if two atoms have at least 0.45 of its spin in r²SCAN, by Hirshfeld's moments. r²SCAN tends to spread a hole, and to distort the film too little about it. It may find none where a hybrid would, and the hybrids' single points may bind one too weakly. That, or a missed form, would make the correlation energy U too low. So a hole was also relaxed in HSE06 directly, with the metals pushed back from one O near the defect, and the spin set there. It began from r²SCAN's lowest minimum, or from the form with no hole, and r²SCAN's starts may include its result. In \"HSE06, relaxed\", levels and comparisons between sites take the lower of the two forms, unless that hole went over 4.2 Å away. Where it's over 0.1 eV the lower, those comparisons leave out the other methods' values that involve this charge, as a film's means always do. They leave out those values in every method where HSE06's hole didn't stay at the defect, and r²SCAN's lies over 0.2 eV above one that spread or went elsewhere. A formation energy has the Fermi level at the same method's conduction edge and has Kumagai and Oba's correction for a charge's images. A level (q/q′) is the Fermi level at which those charges' lowest forms tie. Unless they say otherwise, levels are counted from the same method's conduction edge in the perfect cell, with its atoms at rest, so a positive one is in the band. The valence edge is that cell's highest filled level, and a level under it means that the holes would rather be in the band. Two charges' forms may lie at different places, and what is calculated from both then includes the energy of that move. A site that has no such form, as one that traps nothing, has no value. Two sites that lead to one form count once. The methods share their sites, so they can agree on a difference that is only the sites' scatter. At 30 sites of ten such defects in three compositions, r²SCAN's search was repeated with up to twice the starts and other random shakes. Of their 55 forms, 51 kept their energy within 0.05 eV. The other four differed by 0.3 to 0.5 eV (20 to 35% of r²SCAN's mean gap), two each way, so a search can miss a lower form. In cells four times as large, relaxed again in r²SCAN at the lower cutoff and with no new search, 55 formation energies moved by 0.13 eV, and 39 levels by 0.12 (root mean squares; both about 9% of that gap). Those of charged added O, of two holes and of two trapped electrons moved by up to 0.5. One lone hole spread further there. At the same structures, 16 r²SCAN levels differed in VASP by 0.04 eV, and 47 formation energies by 0.08 (root mean squares; 3 and 6% of that gap). From each method's conduction edge, 27 two-electron levels of added O, and of N, F or Cl in an O's place, lay on average 0.60 eV higher in r²SCAN than in the RPA with G₀W₀'s edge, and 0.42 higher in HSE06 (20 and 14% of G₀W₀'s gap). DD-PBE0's and HISS's differed from the RPA's by 2 and 4% of it (root mean squares). No energy or level of this defect in an amorphous film was compared with a measurement, so those and their trends with composition are unchecked. We found no sound measured energy of a peroxide of In, Ga or Zn. In crystals, the enthalpies of making Li₂O₂, SrO₂ and BaO₂ from their metals' oxides and O₂ were compared with measured ones, at 298 K and with r²SCAN's harmonic modes. HSE06's were too high by 0.29 eV for each added O (a root mean square; 49% of their size), which misses our bar of 0.2 eV, DD-PBE0's by 49%, HISS's by 41% and r²SCAN's by 27%. HSE06's changes between metals were off by 17% of the measured changes, within our bar of 50%. In crystalline β-Ga₂O₃ a spin resonance is put down to a hole that traps itself on one O, though that is disputed. r²SCAN's search found none there, which is a miss. HSE06's direct relaxation was added after that, and so doesn't count, but traps one, with its level 0.14 eV (3% of the gap) over the valence edge. HSE06's gap of amorphous InGaZnO₄ is 21% under measured ones, and DD-PBE0's and HISS's are 8 to 9% over."], "members": [{"member": "cooled at 3 K/ps", "note": "Over 8 of 8 sites, with a standard error of about 0.11.", "r²SCAN": 2.86, "HSE06": 3.23, "DD-PBE0": 4.05, "HISS": 4.16, "HSE06, relaxed": 3.27}, {"member": "cooled at 10 K/ps", "note": "Over 8 of 8 sites, with a standard error of about 0.12.", "r²SCAN": 3.0, "HSE06": 3.37, "DD-PBE0": 4.2, "HISS": 4.3, "HSE06, relaxed": 3.42}, {"member": "cooled at 270 K/ps", "note": "Over 8 of 8 sites, with a standard error of about 0.14.", "r²SCAN": 2.98, "HSE06": 3.35, "DD-PBE0": 4.2, "HISS": 4.26, "HSE06, relaxed": 3.4}], "agreement": {"margin": 0.19, "all methods": {"on_each_member's_sign": {"agree": 3, "disagree": 0}, "on_each_pair's_order": {"agree": 0, "disagree": 0, "too_close_to_tell": 3}}, "HSE06 against r²SCAN": {"on_each_member's_sign": {"agree": 3, "disagree": 0}, "on_each_pair's_order": {"agree": 0, "disagree": 0, "too_close_to_tell": 3}, "mean_difference": 0.37, "mean_absolute_difference_as_percent_of_the_mean_size": 12.6, "mean_absolute_difference_in_changes_between_members_as_percent_of_their_mean_size": null}, "DD-PBE0 against r²SCAN": {"on_each_member's_sign": {"agree": 3, "disagree": 0}, "on_each_pair's_order": {"agree": 0, "disagree": 0, "too_close_to_tell": 3}, "mean_difference": 1.2, "mean_absolute_difference_as_percent_of_the_mean_size": 40.8, "mean_absolute_difference_in_changes_between_members_as_percent_of_their_mean_size": null}, "HISS against r²SCAN": {"on_each_member's_sign": {"agree": 3, "disagree": 0}, "on_each_pair's_order": {"agree": 0, "disagree": 0, "too_close_to_tell": 3}, "mean_difference": 1.29, "mean_absolute_difference_as_percent_of_the_mean_size": 43.9, "mean_absolute_difference_in_changes_between_members_as_percent_of_their_mean_size": null}, "HSE06, relaxed against r²SCAN": {"on_each_member's_sign": {"agree": 3, "disagree": 0}, "on_each_pair's_order": {"agree": 0, "disagree": 0, "too_close_to_tell": 3}, "mean_difference": 0.417, "mean_absolute_difference_as_percent_of_the_mean_size": 14.1, "mean_absolute_difference_in_changes_between_members_as_percent_of_their_mean_size": null}}}, {"quantity": "the mean over sites of the formation energy at charge +1, in eV", "methods_and_checks": ["Plane-wave PAW DFT in our DFT code, in periodic amorphous cells of about 72 metal atoms that a learned potential quenched and r²SCAN relaxed. r²SCAN found the structures, and the hybrids are single points there. DD-PBE0 has 1/ε∞ of exact exchange, and HISS is a double range-separated hybrid. Each site is an O that was chosen for having the largest share of its cell's highest filled level in r²SCAN. \"HSE06, relaxed\" is no single point, but has each structure converged again in HSE06. At each charge DFT relaxed starting structures about the site. Where a first round of those gave a form of the wanted sort, with an even number of electrons, a learned potential proposed more. The lowest form of that sort was taken, which needn't be the lowest in the cell. Where hops were searched, it then settled, step by step, into any lower minimum that it reaches with its charge kept, either over less than 0.2 eV or, if that minimum is no hop away, by a way no higher than its lowest hop. The film wasn't annealed about it. No atom comes or goes, and charge 0 is the perfect film. At +2 two O are bonded, as a peroxide. The first starts lay within about 3.5 Å of the chosen O, and were followed wherever they relaxed to. At +1 one hole is trapped, within 4.2 Å of the chosen O, and may lie on other atoms. A single hole counts as trapped if two atoms have at least 0.45 of its spin in r²SCAN, by Hirshfeld's moments. r²SCAN tends to spread a hole, and to distort the film too little about it. It may find none where a hybrid would, and the hybrids' single points may bind one too weakly. That, or a missed form, would make the correlation energy U too low. So a hole was also relaxed in HSE06 directly, with the metals pushed back from one O near the defect, and the spin set there. It began from r²SCAN's lowest minimum, or from the form with no hole, and r²SCAN's starts may include its result. In \"HSE06, relaxed\", levels and comparisons between sites take the lower of the two forms, unless that hole went over 4.2 Å away. Where it's over 0.1 eV the lower, those comparisons leave out the other methods' values that involve this charge, as a film's means always do. They leave out those values in every method where HSE06's hole didn't stay at the defect, and r²SCAN's lies over 0.2 eV above one that spread or went elsewhere. A formation energy has the Fermi level at the same method's conduction edge and has Kumagai and Oba's correction for a charge's images. A level (q/q′) is the Fermi level at which those charges' lowest forms tie. Unless they say otherwise, levels are counted from the same method's conduction edge in the perfect cell, with its atoms at rest, so a positive one is in the band. The valence edge is that cell's highest filled level, and a level under it means that the holes would rather be in the band. Two charges' forms may lie at different places, and what is calculated from both then includes the energy of that move. A site that has no such form, as one that traps nothing, has no value. Two sites that lead to one form count once. The methods share their sites, so they can agree on a difference that is only the sites' scatter. At 30 sites of ten such defects in three compositions, r²SCAN's search was repeated with up to twice the starts and other random shakes. Of their 55 forms, 51 kept their energy within 0.05 eV. The other four differed by 0.3 to 0.5 eV (20 to 35% of r²SCAN's mean gap), two each way, so a search can miss a lower form. In cells four times as large, relaxed again in r²SCAN at the lower cutoff and with no new search, 55 formation energies moved by 0.13 eV, and 39 levels by 0.12 (root mean squares; both about 9% of that gap). Those of charged added O, of two holes and of two trapped electrons moved by up to 0.5. One lone hole spread further there. At the same structures, 16 r²SCAN levels differed in VASP by 0.04 eV, and 47 formation energies by 0.08 (root mean squares; 3 and 6% of that gap). From each method's conduction edge, 27 two-electron levels of added O, and of N, F or Cl in an O's place, lay on average 0.60 eV higher in r²SCAN than in the RPA with G₀W₀'s edge, and 0.42 higher in HSE06 (20 and 14% of G₀W₀'s gap). DD-PBE0's and HISS's differed from the RPA's by 2 and 4% of it (root mean squares). No energy or level of this defect in an amorphous film was compared with a measurement, so those and their trends with composition are unchecked. We found no sound measured energy of a peroxide of In, Ga or Zn. In crystals, the enthalpies of making Li₂O₂, SrO₂ and BaO₂ from their metals' oxides and O₂ were compared with measured ones, at 298 K and with r²SCAN's harmonic modes. HSE06's were too high by 0.29 eV for each added O (a root mean square; 49% of their size), which misses our bar of 0.2 eV, DD-PBE0's by 49%, HISS's by 41% and r²SCAN's by 27%. HSE06's changes between metals were off by 17% of the measured changes, within our bar of 50%. In crystalline β-Ga₂O₃ a spin resonance is put down to a hole that traps itself on one O, though that is disputed. r²SCAN's search found none there, which is a miss. HSE06's direct relaxation was added after that, and so doesn't count, but traps one, with its level 0.14 eV (3% of the gap) over the valence edge. HSE06's gap of amorphous InGaZnO₄ is 21% under measured ones, and DD-PBE0's and HISS's are 8 to 9% over."], "members": [{"member": "cooled at 3 K/ps", "note": "Over 7 of 8 sites, with a standard error of about 0.04.", "HSE06, relaxed": 2.03}, {"member": "cooled at 10 K/ps", "note": "Over 8 of 8 sites, with a standard error of about 0.07.", "HSE06, relaxed": 2.02}, {"member": "cooled at 270 K/ps", "note": "Over 7 of 8 sites, with a standard error of about 0.09.", "HSE06, relaxed": 1.88}]}]}